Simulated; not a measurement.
{"formula": "Ca5Mg4In4", "space_group": "I4/m", "property": "orbital make-up of the electronic states", "method": {"name": "r²SCAN, with Löwdin's projections of the states", "program": "our DFT code", "known_error": "In our tests on 61 crystals, our DFT code and VASP agreed within 0.05 eV on a centre and 1 point on a share nine times in ten, but another choice of orbitals often changes a share by 10 to 60% of itself, and typically moves a centre by 0.1 eV, or by 0.3 for an early metal's d and 0.7 for a metal's p."}, "notes": ["Our DFT code projects the states on free atoms' orbitals, made orthogonal by Löwdin's method, and our own script averages over energy, so counts and shares are approximate.", "A shell's centre is the mean energy of the middle 80% of its filled states, over all its element's atoms, and its marks are the means around their 10% and 90% points. Its count includes its share of the bonds, so a formally empty shell has one too.", "Energies are from the Fermi level, and states are counted down to −17 eV. A shell may have gaps between its marks, so its centre is a mean and needn't be a level. Weight in a distant band can pull a mark far out, and the centre too.", "Densities of states are of both spins, and are converged to about 5%, except beside narrow peaks and in dips. Those at the Fermi level are averaged over about 0.1 eV, so beside a steep edge they take in its tail.", "The rest of the states lies in shells that aren't named, such as most elements' outer s, or in no orbital, as between the atoms. Most metals' empty p shells aren't projected on, so their neighbours' counts and shares take in part of that weight.", "The empty d shell of Ca is projected on for the shares, and not for the counts.", "The d shell of Ca is wide enough to take in part of the neighbours' states, so its weight at the Fermi level can be too high.", "These states are calculated without spin–orbit coupling, which would split In 5p."], "caution": "The crystal's structure or ground state is in some doubt; see the notes after the results.", "structure": {"cell": {"a": 12.668, "c": 4.652}, "sites": [["Ca", "2a", 0, 0, 0], ["Ca", "8h", 0.2956, 0.367, 0], ["Mg", "8h", 0.1048, 0.575, 0], ["In", "8h", 0.0565, 0.2535, 0]], "relaxed_in": "r²SCAN", "starting_structure": "a calculated one from the Alexandria database"}, "values": {"filled_shells": {"In 5s": {"electrons_per_atom": 1.7, "centre_eV": -5.38, "lower_mark_eV": -6.6, "upper_mark_eV": -2.3}, "In 5p": {"electrons_per_atom": 3.6, "centre_eV": -1.44, "lower_mark_eV": -3.2, "upper_mark_eV": -0.3}}, "states_at_the_fermi_level_per_eV_per_atom": 0.57, "mean_states_per_eV_per_atom_in_ranges_from_the_fermi_level": {"−1.5 to 0 eV": 0.59, "−0.3 to 0 eV": 0.63, "0 to 0.3 eV": 0.54, "0 to 1.5 eV": 0.51}, "shares_at_the_fermi_level_percent": {"In 5p": 55, "Ca 3d": 31, "In 5s": 1, "the rest": 13}, "states_at_the_fermi_level_per_eV_per_atom_of_its_element": {"Ca 3d": 0.46, "In 5s": 0.016, "In 5p": 1.01}}, "ground_state": {"method": "r²SCAN", "program": "our DFT code", "energy_above_hull_meV_per_atom": 34, "magnetic_order": "ferromagnetic"}, "notes_on_the_results": {"notes": ["Within 1.5 eV of the Fermi level the density of states, per eV and atom and averaged over about 0.1 eV, is highest (0.75) at −0.55 eV. Within 1.5 eV of the Fermi level it is lowest (0.39) at +1.05 eV.", "The remaining notes are on the crystal's structure and ground state.", "DFT often gives a metal weak moments that the real one lacks, so this one's may not be real."]}, "run_times": {"this_property": ["Our DFT code, r²SCAN single point with density of states, 8 runs (13 atoms, 15×15×15 k-mesh for the density of states, spin-polarised): from 3.7 min (8×8×8 k-mesh) to 8.4 min (12×12×12 k-mesh) on 16 vCPUs (AMD EPYC), summing to 47 min.", "Of these, the runs added for the analysis of the shells (methods run: r²SCAN) used 6.4 vCPU-hours.", "Of these, the runs added for the analysis of the Fermi level (methods run: r²SCAN) used 6.1 vCPU-hours.", "A calculation may also rest on runs that weren't added for it."]}}